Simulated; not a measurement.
{"formula": "ScMgRhSn", "space_group": "F-43m", "property": "effective masses", "method": {"name": "r²SCAN without spin–orbit coupling or phonons, as the bare bands' conductivity masses, averaged over each edge's carriers at 300 K", "program": "The DFT code and BoltzTraP2 26.3.1", "known_error": "We have no test on the edges of a gap that may lie between d levels, whose masses depend strongly on the functional."}, "notes": ["The distance to the next band is the least at one k-point, among the states within 0.1 eV of the edge.", "Coordinates of k are in the reciprocal axes of the conventional cell.", "The remaining notes are on the crystal's structure and ground state.", "In an intermetallic compound, boride, carbide or silicide of a transition metal, the gap in r²SCAN can be too wide as well as too narrow."], "caution": "Some of these results are doubtful; see the notes after them.", "values": {"electron_mass_mₑ": 0.88, "electron_density_of_states_mass_mₑ": 4.1, "effective_density_of_conduction_states_at_300_K_per_cm3": 2.1e+20, "conduction_bottom_at": "near k = (0.78, 0, 0)", "distance_to_the_next_conduction_band_eV": 1.34, "hole_mass_mₑ": 0.46, "hole_density_of_states_mass_mₑ": 2.7, "effective_density_of_valence_states_at_300_K_per_cm3": 1.1e+20, "valence_top_at": "near k = (0.28, 0.28, 0)", "distance_to_the_next_valence_band_eV": 0.39}, "structure": {"cell": {"a": 6.572}, "sites": [["Sc", "4a", 0, 0, 0], ["Mg", "4c", 0.25, 0.25, 0.25], ["Rh", "4d", 0.75, 0.75, 0.75], ["Sn", "4b", 0.5, 0.5, 0.5]], "relaxed_in": "r²SCAN", "starting_structure": "a calculated one from the Open Quantum Materials Database"}, "ground_state": {"method": "r²SCAN", "program": "dft", "energy_above_hull_meV_per_atom": 91, "magnetic_order": "none"}, "notes_on_the_results": {"notes": ["HSE06 puts the conduction bottom near k = (0.67, 0, 0), so the electrons' masses may differ from these."]}, "run_times": {"this_property": ["r²SCAN single point with band energies, 7 runs (4 atoms, 7×7×7 k-mesh): from 5 s (bands at 2 k-points) to 13 s (bands at 320 k-points) on 4 vCPUs (AMD EPYC), summing to 65 s.", "BoltzTraP2, band interpolation and Boltzmann transport (4 atoms, 4 bands, 647 irreducible k-points): 36 s on 4 vCPUs (AMD EPYC).", "Together these used 6.7 vCPU-minutes."]}}